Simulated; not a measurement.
{"series": "The resistivity of foreign atoms between the sites of LiAl", "what_changes": "the foreign element", "about": "These values are gathered from the members' own records, and the series may have further members that aren't given here. A pair of members is compared in the methods that have both. The methods disagree on it if two put it in opposite orders, each by more than any stated margin, and it's otherwise too close to tell if one is within that margin. Signs are counted likewise. A percentage is null where the mean size is within the margin. Agreement between methods doesn't show that they're right.", "quantities": [{"quantity": "the added resistivity in the dilute limit, in µΩ·cm per at.%, as a mean over directions", "methods_and_checks": ["The cold residual resistivity of a lone relaxed defect, by plane-wave PAW DFT, with no spin–orbit coupling. This method passed its lab check on elemental metals. The main method differed from the measured residual resistivities of 67 solutes and vacancies, in 12 elemental metals, by 30% on average, where our limit for passing is 35%. The 6 vacancies were off by a factor of 1.6 on average (5 too high), and the 12 solutes in cobalt by a factor of 1.6 on average (11 too low). The worst was a magnetic solute, too low by a factor of 4.9 in r²SCAN, but within a quarter in three other functionals. The main method differed from 6 less certain values, among them Ru's only two, by a factor of 2.3 on average. We found no measurement for Rh, Ir or a compound."], "members": [{"member": "C", "r²SCAN": 174.0, "PBEsol": 107.0, "RPBE": 112.0, "LAK": 265.0}, {"member": "N", "note": "Another form lies within 0.04 eV, and may be the real one.", "r²SCAN": 90.5, "PBEsol": 65.4, "RPBE": 63.7, "LAK": 123.0}, {"member": "O", "r²SCAN": 131.0, "PBEsol": 79.3, "RPBE": 79.9, "LAK": 194.0}, {"member": "Cl", "note": "A host atom has moved 0.77 Å from its site, so the name says only how the defect began, and the method is less reliable for it. Its r²SCAN energy of formation is about 0.3 eV lower than in the small cell, and so may not have converged.", "r²SCAN": 127.0, "PBEsol": 81.2, "RPBE": 84.4, "LAK": 189.0}], "agreement": {"margin": 0.1, "all methods": {"on_each_member's_sign": {"agree": 4, "disagree": 0}, "on_each_pair's_order": {"agree": 5, "disagree": 1}}, "PBEsol against r²SCAN": {"on_each_member's_sign": {"agree": 4, "disagree": 0}, "on_each_pair's_order": {"agree": 5, "disagree": 1}, "mean_difference": -47.4, "mean_absolute_difference_as_percent_of_the_mean_size": 36.3, "mean_absolute_difference_in_changes_between_members_as_percent_of_their_mean_size": 51.7}, "RPBE against r²SCAN": {"on_each_member's_sign": {"agree": 4, "disagree": 0}, "on_each_pair's_order": {"agree": 5, "disagree": 1}, "mean_difference": -45.6, "mean_absolute_difference_as_percent_of_the_mean_size": 34.9, "mean_absolute_difference_in_changes_between_members_as_percent_of_their_mean_size": 44.8}, "LAK against r²SCAN": {"on_each_member's_sign": {"agree": 4, "disagree": 0}, "on_each_pair's_order": {"agree": 6, "disagree": 0}, "mean_difference": 62.1, "mean_absolute_difference_as_percent_of_the_mean_size": 47.6, "mean_absolute_difference_in_changes_between_members_as_percent_of_their_mean_size": 69.4}}}]}